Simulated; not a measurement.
{"formula": "ScMnRu2C", "space_group": "P4/mmm", "property": "magnetic moments under pressure", "method": {"name": "r²SCAN, from cells of slightly less and more volume with the shape and atoms relaxed, at 0 K", "program": "dft", "known_error": "In our tests of r²SCAN on three strongly magnetic metals, the net moment's fall with pressure was within 12% of the measured one in two of them, but three times too small in YFe₂, and in 29 crystals whose d ln m/d ln V was 1 or more, another meta-GGA found no magnetic order in half, and typically differed by a factor of two in the rest."}, "notes": ["The remaining notes are on the crystal's structure and ground state.", "r²SCAN can give a metal moments that are too large, or that the real one lacks, and can choose the wrong order."], "structure": {"cell": {"a": 4.117, "c": 3.886}, "sites": [["Sc", "1a", 0, 0, 0], ["Mn", "1c", 0.5, 0.5, 0], ["Ru", "2e", 0, 0.5, 0.5], ["C", "1d", 0.5, 0.5, 0.5]], "relaxed_in": "r²SCAN", "starting_structure": "a calculated one from the Alexandria database"}, "values": {"log_moment_slope_with_log_volume": 1.03, "hydrostatic_bulk_modulus_GPa": 205}, "ground_state": {"method": "r²SCAN", "program": "dft", "energy_above_hull_meV_per_atom": 15, "magnetic_order": "antiferromagnetic"}, "notes_on_the_results": {"notes": ["With 2% less and more volume (steps of 0.02 in ln V), and the shape and atoms relaxed, in the same magnetic order, the pressure changes by +4.28 and −3.92 GPa, which is a bulk modulus of 205 GPa. Each 1% of volume changes a by 0.32% and c by 0.37%.", "The integral of the spin density's size, which is 0.73 μB per atom, changes by −2.10% when squeezed and by +2.02% when stretched, so d ln m/d ln V is 1.03."]}, "run_times": {"this_property": ["r²SCAN relaxation in a fixed cell, 5 runs (10 atoms, 648 k-points, spin-polarised, 1 step): 12 to 15 s each on 16 vCPUs (AMD EPYC), summing to 70 s."]}}